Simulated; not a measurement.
{"formula": "NdTl", "space_group": "Pm-3m", "property": "plasma frequency and Fermi velocity", "method": {"name": "r²SCAN", "program": "Our DFT code and BoltzTraP2 26.3.1", "known_error": "In our tests on 28 metals, its plasma frequencies missed the measured ones by 13% in the median and were mostly too high, most of all in the magnets Fe and FeSn, at 1.7 and 2.6 times the measured."}, "notes": ["BoltzTraP2 interpolated the bands from 140 irreducible k-points. The sums over the Fermi surface are at 300 K, without spin–orbit coupling. The plasma frequency is Drude's, unscreened. All electrons are taken to have one mean free path λ, which isn't calculated. Correlations that make electrons heavier are left out.", "The remaining notes are on the crystal's structure and ground state.", "Nd is calculated as trivalent, with its 4f electrons held in the core, so their moment and levels are left out. Its PAW file is pslibrary's, regenerated with an added f projector that was set by agreement with VASP.", "The ground state's values with spin–orbit coupling are our DFT code's without it, plus the changes that VASP finds in r²SCAN, since our DFT code can't add it with our PAW files that hold 4f electrons in the core."], "structure": {"cell": {"a": 3.886}, "sites": [["Nd", "1a", 0, 0, 0], ["Tl", "1b", 0.5, 0.5, 0.5]], "relaxed_in": "r²SCAN", "starting_structure": "a measured one from the Crystallography Open Database"}, "values": {"plasma_frequency_eV": 3.57, "rms_fermi_velocity_1e5_m_per_s": 4.76, "resistivity_times_mean_free_path_1e-16_ohm_m2": 26.5}, "ground_state": {"method": "r²SCAN", "program": "our DFT code", "energy_above_hull_meV_per_atom": 0, "magnetic_order_without_4f_moments": "none"}, "notes_on_the_results": {"notes": ["On their own k-mesh, these sums have 0.63 states per eV and atom at the Fermi level."]}, "run_times": {"this_property": ["Our DFT code, r²SCAN single point with band energies, 3 runs (2 atoms, 686 k-points): from 5 s (bands at 60 k-points) to 9 s (bands at 320 k-points) on 4 vCPUs (AMD EPYC), summing to 21 s.", "BoltzTraP2, band interpolation and Boltzmann transport, 2 runs (2 atoms, 3 bands): 9 s (140 irreducible k-points) and 11 s (60 irreducible k-points) on 4 vCPUs (AMD EPYC).", "Together these used 2.7 vCPU-minutes."]}}